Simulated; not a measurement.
{"formula": "Ra3AmTa2O9", "space_group": "P-3m1", "property": "magnetic ordering temperature, exchange couplings and magnons", "method": {"name": "r²SCAN linear response, with a classical Monte Carlo", "program": "The DFT code and UppASD 6.0.2", "known_error": "Our tests had too few crystals with such spins to give its error, but a weak ferromagnet's temperature can be over ten times too high."}, "notes": ["These values belong to the calculated collinear order, which may well not be the real one, and another order would have others.", "The spins are turned slightly, with all the electrons free to relax, and the energy is mapped on E = −Σ J e·e over pairs of unit vectors, so a positive J favours parallel spins.", "The response is on a k-mesh of 448 points, with 162 empty bands and a smearing of 0.1 eV.", "The Curie–Weiss temperature is much rougher than an ordering temperature, and can have the wrong sign where couplings compete.", "The remaining notes are on the crystal's structure and ground state.", "Nearly all the compounds of Am and Ra from which the hull is built are copies of like elements' compounds, so a missing competing phase is likelier than usual.", "A partly filled 5f shell has several states in r²SCAN, and a calculation can end in one that is up to 0.1 eV per atom above the lowest, with another gap and another ranking of the magnetic orders. In our tests against measurement, r²SCAN bound trivalent americium too weakly, by about 0.8 eV for each Am atom, and tetravalent by 0.4. So it can make americium divalent where it really isn't.", "The ground state's moments on americium are the spins alone, without the orbital moments that spin–orbit coupling brings. In trivalent americium, the usual kind, the orbital moment cancels the spin, so americium may really have no moment.", "r²SCAN puts the filled 5f levels of americium too high and the empty ones too low, which can close a gap, and then makes its magnetic order unreliable.", "Without a U, r²SCAN can turn an insulating oxide or halide with moments into a metal.", "r²SCAN can give a metal moments that are too large, or that the real one lacks, and can choose the wrong order."], "caution": "Some of these results are doubtful; see the notes after them.", "values": {"curie_temperature_K": null}, "structure": {"cell": {"a": 6.042, "c": 7.5}, "sites": [["Ra", "1a", 0, 0, 0], ["Ra", "2d", "1/3", "2/3", 0.3279], ["Am", "1b", 0, 0, 0.5], ["Ta", "2d", "1/3", "2/3", 0.8383], ["O", "3e", 0.5, 0, 0], ["O", "6i", 0.1805, 0.8195, 0.6934]], "relaxed_in": "r²SCAN", "starting_structure": "a guess, made by putting other elements into another crystal's structure, with its cell estimated from like compounds, by learned potentials and a fit to DFT's volumes"}, "ground_state": {"method": "r²SCAN", "program": "dft", "energy_above_hull_meV_per_atom": 0, "magnetic_order": "ferromagnetic"}, "notes_on_the_results": {"notes": ["Because of the f moments of Am, none of the figures below is given as a value.", "An oxide or a halide without a gap is often a false metal, whose couplings can be far from the real crystal's.", "In this calculation it is a metal. Its spins are Am 7.00 μB, with what they induce around them. Spin–orbit coupling is left out, and the functional describes the f moments of Am badly, so what follows may be far from the truth.", "The chief couplings in meV, each with the first atom's number of such neighbours: Am–Am +0.80 (6 at 6.04 Å), +0.30 (2 at 7.50 Å), +0.43 (12 at 9.63 Å), +0.07 (6 at 10.47 Å). They are chosen by strength, number and nearness, and the strongest left out is Am–Am +0.25 (6 at 12.88 Å), +0.02 (6 at 12.88 Å).", "All of one atom's couplings add up to: Am +9.41 meV. The model fades them out between 7 and 14 Å, and each sum is of the faded ones, though the chief couplings are given whole.", "In the model this order is stable against every small turn, so no spiral, canting or other order lies lower.", "In a classical Monte Carlo (UppASD) it orders at 31 K, against 36 K in mean field. The order's stiffness depends on distant couplings, which fade out of the model between 7 and 14 Å, so the Monte Carlo's figure is rough. The Curie–Weiss temperature is +36 K.", "Magnons, by UppASD's linear spin-wave theory without anisotropy: their band is 3.6 meV wide, and the stiffness D of ħω = Dq² is 28 meV Å², the geometric mean of three principal values that run from 26 to 34. That is an exchange stiffness A of 0.33 pJ/m. But the long waves depend too much on distant couplings for that to be given as a value. The higher magnons would be broadened by the electrons' spin flips.", "The remaining notes are on the crystal's structure and ground state.", "Spin–orbit coupling takes the ground state's density of states at the Fermi level from 0.16 to 0.20 per eV per atom."]}, "run_times": {"this_property": ["r²SCAN single point (15 atoms, 100 k-points, spin-polarised, light settings): 38 s on 4 vCPUs (Intel Xeon).", "r²SCAN single point with exchange couplings (15 atoms, 448 k-points, spin-polarised): 7.2 min on 16 vCPUs (Intel Xeon).", "UppASD, classical Heisenberg Monte Carlo temperature scan with the model's ground state and spin waves (1 spin and 22 couplings per cell, supercells of some thousands of spins): 15 s on 16 vCPUs (Intel Xeon).", "Together these used 2.0 vCPU-hours."]}}